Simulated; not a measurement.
{"formula": "Ba7Te5Se", "space_group": "Cmcm", "property": "relaxed structure and formation energy", "method": {"name": "r²SCAN+rVV10", "program": "dft", "known_error": "On compounds with a large volume per atom in our tests, it missed measured formation enthalpies by 0.06 eV per atom and volumes by 1.7% on average. Its competing phases and elements may have used any of our builds. Put on one zero, their energies agreed within 0.13 meV per atom in nine of ten, but about one magnetic run in fifty ended in another state."}, "notes": ["The values with spin–orbit coupling rest on a further run, with no atom moved and the spins started along c. All the others leave it out.", "The hull is built from a list of measured and predicted phases of these elements, in the same method. Most of those were relaxed by a learned potential and then loosely by DFT, which in a few left the potential's cell as it was.", "The states at the Fermi level are averaged over about 0.1 eV.", "A label such as Ba1 counts that element's sites, in the structure's order.", "The formation energy is relative to bcc Ba, trigonal Te and trigonal Se.", "Our list of phases has no other structure of this formula, so none was compared.", "r²SCAN+rVV10 can give a metal moments that are too large, or that the real one lacks, and can choose the wrong order."], "caution": "Some of these results are doubtful; see the notes after them.", "values": {"formation_energy_eV_per_atom": -1.904, "energy_above_hull_meV_per_atom": 90, "cohesive_energy_eV_per_atom": 4.27, "band_gap_eV": 0.0, "states_at_fermi_level_per_eV_per_atom": 0.3, "unenhanced_sommerfeld_coefficient_mJ_per_K2_per_mol_of_atoms": 0.7, "density_g_per_cm3": 4.96, "volume_Å3_per_atom": 43.26, "magnetic_order": "ferromagnetic", "kind_of_order_is_decided_in_this_method": false, "net_moment_μB_per_formula_unit": 1.01, "formation_energy_with_spin_orbit_eV_per_atom": -1.9, "band_gap_with_spin_orbit_eV": 0.0, "states_at_fermi_level_with_spin_orbit_per_eV_per_atom": 0.3, "dimensions_of_bonding": 3, "is_polar": false, "nearest_neighbours_Å": {"Ba–Te": 3.39, "Ba–Se": 3.42}, "neighbours": {"Ba1": "2 Te at 3.40 Å and 2 Se at 3.42 Å [BaTe₂Se₂ tetrahedron, angles 90 to 122°]", "Ba2": "5 Te (1 at 3.39, 2 at 3.43 and 2 at 3.44 Å) [BaTe₅ square pyramid]", "Ba3": "3 Te (1 at 3.40 and 2 at 3.44 Å) and 2 Se at 3.57 Å [BaTe₃Se₂ square pyramid]", "Ba4": "6 Te at 3.45 to 3.53 Å [BaTe₆ octahedron, angles 87 to 93°]", "Te1, Te2 and Te3": "6 Ba at 3.39 to 3.53 Å", "Se": "6 Ba (2 at 3.42 and 4 at 3.57 Å)"}, "shortest_distances_of_other_pairs_Å": {"Ba–Ba": 3.87}, "lowest_mixture_of_other_formulas": [{"formula": "BaTe", "space_group": "Fm-3m", "share_of_atoms": 0.769, "formation_energy_eV_per_atom": -2.114, "structure_is_from": "the Materials Project"}, {"formula": "BaSe", "space_group": "Fm-3m", "share_of_atoms": 0.154, "formation_energy_eV_per_atom": -2.395, "structure_is_from": "the Materials Project"}, {"formula": "Ba", "share_of_atoms": 0.077}], "energy_above_that_mixture_meV_per_atom": 90}, "structure": {"cell": {"a": 4.834, "b": 16.092, "c": 28.919}, "sites": [["Ba", "4c", 0, 0.4485, 0.25], ["Ba", "8f", 0, 0.0844, 0.6073], ["Ba", "8f", 0, 0.188, 0.1832], ["Ba", "8f", 0, 0.3613, 0.5361], ["Te", "4a", 0, 0, 0], ["Te", "8f", 0, 0.2754, 0.0762], ["Te", "8f", 0, 0.4496, 0.6469], ["Se", "4c", 0, 0.7981, 0.25]], "relaxed_in": "r²SCAN+rVV10", "before_relaxation": {"source": "a calculated one from the Alexandria database", "space_group": "Cmcm", "cell": {"a": 4.871, "b": 16.457, "c": 29.202}, "sites": [["Ba", "4c", 0, 0.4348, 0.25], ["Ba", "8f", 0, 0.085, 0.6087], ["Ba", "8f", 0, 0.1923, 0.1801], ["Ba", "8f", 0, 0.3626, 0.5379], ["Te", "4a", 0, 0, 0], ["Te", "8f", 0, 0.2765, 0.0733], ["Te", "8f", 0, 0.45, 0.6501], ["Se", "4c", 0, 0.7906, 0.25]]}}, "notes_on_the_results": {"notes": ["DFT reaches this structure both by itself and after a learned potential has taken the relaxation's first steps. No distortion of lower symmetry was looked for, except any that an order of spins or orbitals brings, so the crystal may be unstable against one.", "Through its 2 to 6 Te and 0 to 2 Se, each Ba shares edges with 2 to 12 Ba, and corners with 6 to 16 Ba (Ba–Te/Se–Ba 89 to 180°).", "The magnetic order is undecided, since a rougher run with opposed spins, which are slight within the atomic spheres, ended near or below parallel spins and wasn't followed up."]}, "run_times": {"relaxation_and_ground_state": ["The learned potential PET-MAD, first guess at the structure, which DFT may not use (26 atoms): 19 s on 4 vCPUs (Intel Xeon).", "r²SCAN+rVV10 single point, 11 runs: from 17 s (26 atoms, 15 k-points, spin-polarised) to 2.9 min (52 atoms, 24 k-points, spin-polarised, light settings) on 16 vCPUs, summing to 8.8 min.", "r²SCAN+rVV10 relaxation, 5 runs (26 atoms): from 34 s (40 k-points, 6 steps) to 2.6 min (40 k-points, spin-polarised, 6 steps) on 16 vCPUs (Intel Xeon), summing to 6.0 min.", "r²SCAN+rVV10 single point with band energies (26 atoms, 80 k-points, bands at 62 k-points, spin-polarised): 4.8 min on 16 vCPUs (Intel Xeon).", "r²SCAN+rVV10 single point with density of states (26 atoms, 20 k-points, 160-point k-mesh for the density of states, spin-polarised): 2.8 min on 16 vCPUs (Intel Xeon).", "r²SCAN+rVV10+SOC single point with density of states (26 atoms, 20 k-points, 160-point k-mesh for the density of states): 6.9 min on 16 vCPUs (Intel Xeon).", "Together these used 7.8 vCPU-hours."]}}